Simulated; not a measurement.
{"material": "amorphous B₀.₉Nb₀.₁O₁.₆ on 4H-SiC", "family": "amorphous insulators on GaN and silicon carbide", "design": {"channel": "4H-SiC", "host": "B", "guest": "Nb", "share": 0.1, "nitrogen": 0}, "what": "one periodic stack of amorphous B₀.₉Nb₀.₁O₁.₆ and 4H-SiC(0001), with two interfaces", "formula": "Nb5B41C120H24O86Si120", "method": "Quenched from the melt with the learned potential PET-MAD, and partly relaxed in r²SCAN with the channel's inner planes held. The barriers use this stack's line-up, HSE06 edges for the channel, and dielectric-dependent PBE0 edges for the vibrating glass. The channel is two mirrored halves, whose backs are capped with hydrogen and face each other across a gap.", "check_against_measurements": {"summary": "Barriers for holes were compared with 18 photoemission values from three groups, mostly of simple oxides on GaN. A change of insulator within one group's values was 0.63 eV off, against 1.03 eV for predicting no change, but among the metal oxides alone it was hardly better than predicting no change. Barriers for electrons failed the same check (1.6 eV off, no better than no change), and oxynitrides, the interface's own dipole and the other properties are unchecked.", "properties": {"barrier for holes": {"bar": "missed, with an error in a change of 0.63 eV, where 0.5 was allowed and predicting no change gives 1.03", "least_change_taken_as_resolved": "0.65 eV"}}, "failed": {"barrier for electrons": "an error in a change of 1.63 eV, against a bar of 0.50 and 1.60 for predicting no change"}}, "known_limit": "Against 12 measured cases on GaN and SiC, ten of this method's conduction edges were within about 0.8 eV, as often high as low. MgO's was about 3 eV too low, and that of an oxide of Al and Ti 1.5 eV too high. So a change in the barrier for electrons between insulators was no better than predicting none.", "caveats": ["By our own rule, a cell is partly crystallised if its cations' strongest Bragg peak is over half a perfect crystal's. Glassy ones have 0.15 to 0.4 of it, and some lie between.", "The hybrid's gaps of these glasses can miss those of real films by about 2 eV either way. Silica's is 9.9 eV against a measured 8.9 (Afanas'ev and Stesmans, 2000), and MgO's barriers on GaN are 2.3 eV for holes and 0.1 for electrons, against a measured 1.2 and 2.8 (Supardan and colleagues, 2019)."], "quench_ps": 14.1, "partly_crystallised": false, "strongest_bragg_peak_of_the_cations": 0.174, "barriers_ev": {"electrons": 1.63, "holes": 3.197}, "r2scan_gap_at_one_k_point_ev": 3.047, "largest_force_left_ev_angstrom": 0.525, "structure_from_learned_potential": {"lattice_angstrom": [[9.228, 5.328, 0.0], [-9.228, 5.328, 0.0], [0.0, 0.0, 47.356]], "sites_fractional": [["Si", 0.0052, 0.5049, 0.5787], ["Si", 0.1688, 0.841, 0.5783], ["Si", 0.003, 0.009, 0.5778], ["Si", 0.1646, 0.3318, 0.5762], ["Si", 0.3267, 0.6666, 0.5793], ["Si", 0.3293, 0.1621, 0.5783], ["Si", 0.4975, 0.5041, 0.5785], ["Si", 0.6691, 0.8338, 0.5792], ["Si", 0.5012, 0.0042, 0.5794], ["Si", 0.6674, 0.3374, 0.579], ["Si", 0.834, 0.6676, 0.5783], ["Si", 0.8329, 0.1676, 0.5789], ["C", 0.1662, 0.6728, 0.5649], ["C", 0.3361, 0.0019, 0.5646], ["C", 0.1691, 0.1682, 0.5636], ["C", 0.3307, 0.5024, 0.5652], ["C", 0.4995, 0.8338, 0.5674], ["C", 0.4974, 0.334, 0.5668], ["C", 0.6666, 0.6673, 0.5653], ["C", 0.8328, 0.0018, 0.5653], ["C", 0.6672, 0.1695, 0.566], ["C", 0.8354, 0.5011, 0.5657], ["C", 0.0001, 0.8383, 0.566], ["C", 0.998, 0.3345, 0.5652], ["Si", 0.1666, 0.668, 0.5254], ["Si", 0.334, 0.0002, 0.5252], ["Si", 0.1673, 0.1666, 0.5246], ["Si", 0.333, 0.5007, 0.5254], ["Si", 0.4997, 0.8333, 0.5263], ["Si", 0.4992, 0.3333, 0.526], ["Si", 0.6667, 0.6669, 0.5255], ["Si", 0.8331, 0.0002, 0.5255], ["Si", 0.6668, 0.1672, 0.5258], ["Si", 0.8338, 0.4999, 0.5257], ["Si", 0.9999, 0.8342, 0.5257], ["Si", 0.999, 0.3333, 0.5254], ["C", 0.1667, 0.5, 0.5123], ["C", 0.3333, 0.8333, 0.5123], ["C", 0.1667, 1.0, 0.5123], ["C", 0.3333, 0.3333, 0.5123], ["C", 0.5, 0.6667, 0.5123], ["C", 0.5, 0.1667, 0.5123], ["C", 0.6667, 0.5, 0.5123], ["C", 0.8333, 0.8333, 0.5123], ["C", 0.6667, 1.0, 0.5123], ["C", 0.8333, 0.3333, 0.5123], ["C", 0.0, 0.6667, 0.5123], ["C", 0.0, 0.1667, 0.5123], ["Si", 0.1667, 0.5, 0.4723], ["Si", 0.3333, 0.8333, 0.4723], ["Si", 0.1667, 1.0, 0.4723], ["Si", 0.3333, 0.3333, 0.4723], ["Si", 0.5, 0.6667, 0.4723], ["Si", 0.5, 0.1667, 0.4723], ["Si", 0.6667, 0.5, 0.4723], ["Si", 0.8333, 0.8333, 0.4723], ["Si", 0.6667, 1.0, 0.4723], ["Si", 0.8333, 0.3333, 0.4723], ["Si", 0.0, 0.6667, 0.4723], ["Si", 0.0, 0.1667, 0.4723], ["C", 0.1667, 0.6667, 0.459], ["C", 0.3333, 0.0, 0.459], ["C", 0.1667, 0.1667, 0.459], ["C", 0.3333, 0.5, 0.459], ["C", 0.5, 0.8333, 0.459], ["C", 0.5, 0.3333, 0.459], ["C", 0.6667, 0.6667, 0.459], ["C", 0.8333, 0.0, 0.459], ["C", 0.6667, 0.1667, 0.459], ["C", 0.8333, 0.5, 0.459], ["C", 0.0, 0.8333, 0.459], ["C", 0.0, 0.3333, 0.459], ["Si", 0.1667, 0.6667, 0.4192], ["Si", 0.3333, 0.0, 0.4192], ["Si", 0.1667, 0.1667, 0.4192], ["Si", 0.3333, 0.5, 0.4192], ["Si", 0.5, 0.8333, 0.4192], ["Si", 0.5, 0.3333, 0.4192], ["Si", 0.6667, 0.6667, 0.4192], ["Si", 0.8333, 0.0, 0.4192], ["Si", 0.6667, 0.1667, 0.4192], ["Si", 0.8333, 0.5, 0.4192], ["Si", 0.0, 0.8333, 0.4192], ["Si", 0.0, 0.3333, 0.4192], ["C", 1.0, 0.5, 0.406], ["C", 0.1667, 0.8333, 0.406], ["C", 0.0, 0.0, 0.406], ["C", 0.1667, 0.3333, 0.406], ["C", 0.3333, 0.6667, 0.406], ["C", 0.3333, 0.1667, 0.406], ["C", 0.5, 0.5, 0.406], ["C", 0.6667, 0.8333, 0.406], ["C", 0.5, 1.0, 0.406], ["C", 0.6667, 0.3333, 0.406], ["C", 0.8333, 0.6667, 0.406], ["C", 0.8333, 0.1667, 0.406], ["Si", 1.0, 0.5, 0.366], ["Si", 0.1667, 0.8333, 0.366], ["Si", 0.0, 0.0, 0.366], ["Si", 0.1667, 0.3333, 0.366], ["Si", 0.3333, 0.6667, 0.366], ["Si", 0.3333, 0.1667, 0.366], ["Si", 0.5, 0.5, 0.366], ["Si", 0.6667, 0.8333, 0.366], ["Si", 0.5, 1.0, 0.366], ["Si", 0.6667, 0.3333, 0.366], ["Si", 0.8333, 0.6667, 0.366], ["Si", 0.8333, 0.1667, 0.366], ["C", 0.1667, 0.6667, 0.3527], ["C", 0.3333, 0.0, 0.3527], ["C", 0.1667, 0.1667, 0.3527], ["C", 0.3333, 0.5, 0.3527], ["C", 0.5, 0.8333, 0.3527], ["C", 0.5, 0.3333, 0.3527], ["C", 0.6667, 0.6667, 0.3527], ["C", 0.8333, 0.0, 0.3527], ["C", 0.6667, 0.1667, 0.3527], ["C", 0.8333, 0.5, 0.3527], ["C", 0.0, 0.8333, 0.3527], ["C", 0.0, 0.3333, 0.3527], ["H", 0.1667, 0.6667, 0.3301], ["H", 0.3333, 0.0, 0.3301], ["H", 0.1667, 0.1667, 0.3301], ["H", 0.3333, 0.5, 0.3301], ["H", 0.5, 0.8333, 0.3301], ["H", 0.5, 0.3333, 0.3301], ["H", 0.6667, 0.6667, 0.3301], ["H", 0.8333, 0.0, 0.3301], ["H", 0.6667, 0.1667, 0.3301], ["H", 0.8333, 0.5, 0.3301], ["H", 0.0, 0.8333, 0.3301], ["H", 0.0, 0.3333, 0.3301], ["Si", 0.9993, 0.4973, 0.0011], ["Si", 0.1647, 0.8339, 0.9996], ["Si", 0.0045, 0.0082, 0.9995], ["Si", 0.1674, 0.332, 0.0013], ["Si", 0.3308, 0.6688, 0.9995], ["Si", 0.3365, 0.169, 0.0009], ["Si", 0.5046, 0.5107, 0.9994], ["Si", 0.6671, 0.8335, 0.0001], ["Si", 0.5002, 0.0042, 0.0002], ["Si", 0.6631, 0.3333, 0.0006], ["Si", 0.8336, 0.6675, 0.9996], ["Si", 0.8365, 0.1775, 0.9992], ["C", 0.1644, 0.6673, 0.0131], ["C", 0.332, 0.9997, 0.0137], ["C", 0.1705, 0.1681, 0.0142], ["C", 0.3339, 0.503, 0.0125], ["C", 0.4997, 0.8357, 0.0122], ["C", 0.5003, 0.3399, 0.0133], ["C", 0.6701, 0.6706, 0.0141], ["C", 0.8339, 0.0055, 0.0113], ["C", 0.6675, 0.169, 0.0137], ["C", 0.8322, 0.4998, 0.0128], ["C", 0.9993, 0.8371, 0.0123], ["C", 0.0026, 0.3346, 0.0146], ["Si", 0.1665, 0.6668, 0.0531], ["Si", 0.3328, 0.9996, 0.0533], ["Si", 0.1676, 0.1666, 0.0536], ["Si", 0.3335, 0.5006, 0.0529], ["Si", 0.4998, 0.8339, 0.0528], ["Si", 0.5001, 0.335, 0.0531], ["Si", 0.6674, 0.6671, 0.0534], ["Si", 0.8334, 0.0012, 0.0524], ["Si", 0.6671, 0.167, 0.0533], ["Si", 0.8326, 0.4997, 0.0531], ["Si", 0.9998, 0.8342, 0.0527], ["Si", 0.0002, 0.3333, 0.0537], ["C", 0.1667, 0.5, 0.0663], ["C", 0.3333, 0.8333, 0.0663], ["C", 0.1667, 1.0, 0.0663], ["C", 0.3333, 0.3333, 0.0663], ["C", 0.5, 0.6667, 0.0663], ["C", 0.5, 0.1667, 0.0663], ["C", 0.6667, 0.5, 0.0663], ["C", 0.8333, 0.8333, 0.0663], ["C", 0.6667, 1.0, 0.0663], ["C", 0.8333, 0.3333, 0.0663], ["C", 0.0, 0.6667, 0.0663], ["C", 0.0, 0.1667, 0.0663], ["Si", 0.1667, 0.5, 0.1063], ["Si", 0.3333, 0.8333, 0.1063], ["Si", 0.1667, 1.0, 0.1063], ["Si", 0.3333, 0.3333, 0.1063], ["Si", 0.5, 0.6667, 0.1063], ["Si", 0.5, 0.1667, 0.1063], ["Si", 0.6667, 0.5, 0.1063], ["Si", 0.8333, 0.8333, 0.1063], ["Si", 0.6667, 1.0, 0.1063], ["Si", 0.8333, 0.3333, 0.1063], ["Si", 0.0, 0.6667, 0.1063], ["Si", 0.0, 0.1667, 0.1063], ["C", 0.1667, 0.6667, 0.1197], ["C", 0.3333, 0.0, 0.1197], ["C", 0.1667, 0.1667, 0.1197], ["C", 0.3333, 0.5, 0.1197], ["C", 0.5, 0.8333, 0.1197], ["C", 0.5, 0.3333, 0.1197], ["C", 0.6667, 0.6667, 0.1197], ["C", 0.8333, 0.0, 0.1197], ["C", 0.6667, 0.1667, 0.1197], ["C", 0.8333, 0.5, 0.1197], ["C", 0.0, 0.8333, 0.1197], ["C", 0.0, 0.3333, 0.1197], ["Si", 0.1667, 0.6667, 0.1595], ["Si", 0.3333, 0.0, 0.1595], ["Si", 0.1667, 0.1667, 0.1595], ["Si", 0.3333, 0.5, 0.1595], ["Si", 0.5, 0.8333, 0.1595], ["Si", 0.5, 0.3333, 0.1595], ["Si", 0.6667, 0.6667, 0.1595], ["Si", 0.8333, 0.0, 0.1595], ["Si", 0.6667, 0.1667, 0.1595], ["Si", 0.8333, 0.5, 0.1595], ["Si", 0.0, 0.8333, 0.1595], ["Si", 0.0, 0.3333, 0.1595], ["C", 1.0, 0.5, 0.1727], ["C", 0.1667, 0.8333, 0.1727], ["C", 0.0, 0.0, 0.1727], ["C", 0.1667, 0.3333, 0.1727], ["C", 0.3333, 0.6667, 0.1727], ["C", 0.3333, 0.1667, 0.1727], ["C", 0.5, 0.5, 0.1727], ["C", 0.6667, 0.8333, 0.1727], ["C", 0.5, 1.0, 0.1727], ["C", 0.6667, 0.3333, 0.1727], ["C", 0.8333, 0.6667, 0.1727], ["C", 0.8333, 0.1667, 0.1727], ["Si", 1.0, 0.5, 0.2127], ["Si", 0.1667, 0.8333, 0.2127], ["Si", 0.0, 0.0, 0.2127], ["Si", 0.1667, 0.3333, 0.2127], ["Si", 0.3333, 0.6667, 0.2127], ["Si", 0.3333, 0.1667, 0.2127], ["Si", 0.5, 0.5, 0.2127], ["Si", 0.6667, 0.8333, 0.2127], ["Si", 0.5, 1.0, 0.2127], ["Si", 0.6667, 0.3333, 0.2127], ["Si", 0.8333, 0.6667, 0.2127], ["Si", 0.8333, 0.1667, 0.2127], ["C", 0.1667, 0.6667, 0.226], ["C", 0.3333, 0.0, 0.226], ["C", 0.1667, 0.1667, 0.226], ["C", 0.3333, 0.5, 0.226], ["C", 0.5, 0.8333, 0.226], ["C", 0.5, 0.3333, 0.226], ["C", 0.6667, 0.6667, 0.226], ["C", 0.8333, 0.0, 0.226], ["C", 0.6667, 0.1667, 0.226], ["C", 0.8333, 0.5, 0.226], ["C", 0.0, 0.8333, 0.226], ["C", 0.0, 0.3333, 0.226], ["H", 0.1667, 0.6667, 0.2486], ["H", 0.3333, 0.0, 0.2486], ["H", 0.1667, 0.1667, 0.2486], ["H", 0.3333, 0.5, 0.2486], ["H", 0.5, 0.8333, 0.2486], ["H", 0.5, 0.3333, 0.2486], ["H", 0.6667, 0.6667, 0.2486], ["H", 0.8333, 0.0, 0.2486], ["H", 0.6667, 0.1667, 0.2486], ["H", 0.8333, 0.5, 0.2486], ["H", 0.0, 0.8333, 0.2486], ["H", 0.0, 0.3333, 0.2486], ["B", 0.6524, 0.3938, 0.9098], ["O", 0.8743, 0.8211, 0.7439], ["B", 0.9174, 0.35, 0.9507], ["O", 0.3286, 0.674, 0.9654], ["B", 0.138, 0.1053, 0.7224], ["O", 0.6104, 0.6872, 0.9231], ["O", 0.3601, 0.0837, 0.7896], ["O", 0.783, 0.7618, 0.651], ["O", 0.0249, 0.8453, 0.7832], ["O", 0.1217, 0.1943, 0.653], ["O", 0.1576, 0.0187, 0.7034], ["B", 0.612, 0.4223, 0.8461], ["O", 0.5406, 0.847, 0.7322], ["B", 0.2293, 0.0748, 0.6786], ["O", 0.1674, 0.3113, 0.832], ["O", 0.0347, 0.5184, 0.6128], ["O", 0.1089, 0.1298, 0.7977], ["Nb", 0.3542, 0.4669, 0.8206], ["B", 0.1304, 0.1382, 0.8999], ["O", 0.9877, 0.7049, 0.9274], ["O", 0.6565, 0.0215, 0.8455], ["B", 0.8492, 0.4974, 0.7586], ["O", 0.3441, 0.4277, 0.6527], ["O", 0.9241, 0.371, 0.9231], ["B", 0.1175, 0.7504, 0.9404], ["O", 0.3005, 0.7505, 0.6946], ["B", 0.8436, 0.3379, 0.8976], ["O", 0.5109, 0.3593, 0.9051], ["O", 0.6629, 0.174, 0.7233], ["O", 0.4918, 0.5204, 0.6123], ["O", 0.68, 0.8346, 0.6134], ["O", 0.3061, 0.1316, 0.6131], ["O", 0.5233, 0.2299, 0.7535], ["O", 0.5943, 0.1164, 0.7885], ["O", 0.7135, 0.8713, 0.8872], ["O", 0.5253, 0.1904, 0.6498], ["O", 0.5882, 0.2839, 0.8385], ["O", 0.158, 0.0944, 0.7507], ["O", 0.845, 0.2024, 0.8853], ["B", 0.2625, 0.2883, 0.6621], ["O", 0.7727, 0.0298, 0.7162], ["O", 0.3742, 0.4309, 0.7865], ["O", 0.6681, 0.345, 0.6134], ["O", 0.0895, 0.1965, 0.7135], ["B", 0.2803, 0.6528, 0.938], ["O", 0.3601, 0.7959, 0.78], ["O", 0.896, 0.6216, 0.6572], ["O", 0.4703, 0.6783, 0.8847], ["O", 0.2145, 0.9861, 0.6561], ["B", 0.3696, 0.5534, 0.8988], ["O", 0.1601, 0.6143, 0.6554], ["O", 0.339, 0.6397, 0.8196], ["O", 0.8415, 0.6783, 0.7023], ["B", 0.1641, 0.5966, 0.6276], ["O", 0.5682, 0.4285, 0.6493], ["O", 0.1077, 0.1903, 0.9244], ["O", 0.6277, 0.2986, 0.9663], ["O", 0.0214, 0.0445, 0.6121], ["B", 0.377, 0.3205, 0.896], ["O", 0.3383, 0.4217, 0.8885], ["O", 0.6998, 0.7856, 0.7098], ["Nb", 0.8432, 0.0499, 0.8694], ["O", 0.9207, 0.5426, 0.8288], ["B", 0.9298, 0.6555, 0.6853], ["B", 0.6493, 0.2753, 0.7381], ["B", 0.1069, 0.1564, 0.7699], ["B", 0.2352, 0.9979, 0.6276], ["O", 0.8205, 0.995, 0.6497], ["O", 0.2116, 0.7188, 0.9268], ["O", 0.9365, 0.094, 0.8329], ["B", 0.5958, 0.68, 0.9515], ["Nb", 0.3338, 0.7464, 0.7346], ["O", 0.4988, 0.0392, 0.966], ["B", 0.588, 0.3232, 0.6376], ["Nb", 0.2199, 0.8881, 0.7827], ["O", 0.6682, 0.087, 0.6521], ["O", 0.1558, 0.3074, 0.9671], ["O", 0.2201, 0.7833, 0.8167], ["Nb", 0.6646, 0.1681, 0.8255], ["O", 0.2964, 0.6544, 0.6135], ["O", 0.826, 0.6572, 0.9655], ["O", 0.8315, 0.1604, 0.6135], ["B", 0.4979, 0.1683, 0.9634], ["B", 0.6688, 0.8877, 0.7198], ["O", 0.7378, 0.5133, 0.8597], ["O", 0.0437, 0.2341, 0.7608], ["B", 0.7841, 0.1613, 0.7207], ["B", 0.0233, 0.242, 0.7325], ["B", 0.7753, 0.0817, 0.6378], ["O", 0.1798, 0.8689, 0.6128], ["O", 0.0137, 0.0558, 0.8834], ["B", 0.4918, 0.1452, 0.7764], ["O", 0.9155, 0.4505, 0.8758], ["O", 0.1504, 0.3083, 0.6102], ["B", 0.8626, 0.5018, 0.8565], ["O", 0.6562, 0.8104, 0.9659], ["O", 0.7423, 0.5204, 0.9236], ["B", 0.7626, 0.862, 0.6377], ["O", 0.1555, 0.825, 0.9654], ["O", 0.9355, 0.6402, 0.7551], ["O", 0.8519, 0.2156, 0.9649], ["O", 0.0272, 0.0432, 0.9654], ["B", 0.1716, 0.6768, 0.6809], ["O", 0.862, 0.4294, 0.7822], ["O", 0.7511, 0.4181, 0.7384], ["O", 0.301, 0.5585, 0.9222], ["B", 0.6006, 0.7498, 0.8984], ["B", 0.4691, 0.462, 0.6386], ["B", 0.852, 0.6243, 0.9385], ["O", 0.2698, 0.1778, 0.8925], ["B", 0.9417, 0.7686, 0.7604], ["B", 0.3094, 0.7349, 0.8063], ["O", 0.9208, 0.2769, 0.7241], ["B", 0.8072, 0.7614, 0.7181], ["O", 0.2299, 0.8549, 0.7449], ["O", 0.3201, 0.2238, 0.6779], ["O", 0.5124, 0.4605, 0.8397], ["B", 0.5636, 0.0973, 0.6381], ["B", 0.8906, 0.4363, 0.8101], ["O", 0.3681, 0.1687, 0.9663], ["B", 0.8356, 0.6788, 0.6403], ["O", 0.9892, 0.478, 0.9668], ["O", 0.8596, 0.3011, 0.8213], ["O", 0.8394, 0.6626, 0.6119], ["O", 0.522, 0.5467, 0.9651], ["B", 0.0685, 0.1791, 0.8208], ["O", 0.6943, 0.2992, 0.9011], ["O", 0.5024, 0.0188, 0.6139], ["O", 0.2451, 0.5638, 0.7413], ["B", 0.0939, 0.1809, 0.6248], ["O", 0.0532, 0.6641, 0.6952], ["B", 0.0967, 0.178, 0.9525]]}, "structure_after_r2scan": {"lattice_angstrom": [[9.228, 5.328, 0.0], [-9.228, 5.328, 0.0], [0.0, 0.0, 47.356]], "sites_fractional": [["Si", 0.0055, 0.5034, 0.5787], ["Si", 0.1687, 0.8393, 0.578], ["Si", 0.003, 0.0072, 0.5776], ["Si", 0.1646, 0.33, 0.5766], ["Si", 0.3274, 0.6652, 0.5792], ["Si", 0.3297, 0.1608, 0.5781], ["Si", 0.4978, 0.5022, 0.5787], ["Si", 0.6708, 0.8324, 0.5797], ["Si", 0.5009, 0.0029, 0.5792], ["Si", 0.668, 0.3366, 0.5789], ["Si", 0.8347, 0.6667, 0.5782], ["Si", 0.8326, 0.1662, 0.579], ["C", 0.1668, 0.6715, 0.5649], ["C", 0.3362, 0.0005, 0.5644], ["C", 0.1694, 0.1672, 0.5636], ["C", 0.3311, 0.5007, 0.5654], ["C", 0.5008, 0.833, 0.5678], ["C", 0.4979, 0.3329, 0.5668], ["C", 0.6667, 0.6659, 0.5655], ["C", 0.8329, 0.0006, 0.5654], ["C", 0.6673, 0.1686, 0.566], ["C", 0.8359, 0.5004, 0.5658], ["C", 0.0001, 0.8368, 0.5658], ["C", 0.9982, 0.3331, 0.5654], ["Si", 0.1666, 0.6678, 0.5254], ["Si", 0.334, 1.0, 0.5252], ["Si", 0.1674, 0.1665, 0.5247], ["Si", 0.3329, 0.5002, 0.5256], ["Si", 0.5, 0.8331, 0.5264], ["Si", 0.4992, 0.3329, 0.526], ["Si", 0.6666, 0.6666, 0.5257], ["Si", 0.8331, 0.9999, 0.5256], ["Si", 0.6668, 0.167, 0.5258], ["Si", 0.834, 0.4997, 0.5257], ["Si", 0.9999, 0.834, 0.5256], ["Si", 0.999, 0.333, 0.5255], ["C", 0.1667, 0.5, 0.5123], ["C", 0.3333, 0.8333, 0.5123], ["C", 0.1667, 1.0, 0.5123], ["C", 0.3333, 0.3333, 0.5123], ["C", 0.5, 0.6667, 0.5123], ["C", 0.5, 0.1667, 0.5123], ["C", 0.6667, 0.5, 0.5123], ["C", 0.8333, 0.8333, 0.5123], ["C", 0.6667, 1.0, 0.5123], ["C", 0.8333, 0.3333, 0.5123], ["C", 0.0, 0.6667, 0.5123], ["C", 0.0, 0.1667, 0.5123], ["Si", 0.1667, 0.5, 0.4723], ["Si", 0.3333, 0.8333, 0.4723], ["Si", 0.1667, 1.0, 0.4723], ["Si", 0.3333, 0.3333, 0.4723], ["Si", 0.5, 0.6667, 0.4723], ["Si", 0.5, 0.1667, 0.4723], ["Si", 0.6667, 0.5, 0.4723], ["Si", 0.8333, 0.8333, 0.4723], ["Si", 0.6667, 1.0, 0.4723], ["Si", 0.8333, 0.3333, 0.4723], ["Si", 0.0, 0.6667, 0.4723], ["Si", 0.0, 0.1667, 0.4723], ["C", 0.1667, 0.6667, 0.459], ["C", 0.3333, 0.0, 0.459], ["C", 0.1667, 0.1667, 0.459], ["C", 0.3333, 0.5, 0.459], ["C", 0.5, 0.8333, 0.459], ["C", 0.5, 0.3333, 0.459], ["C", 0.6667, 0.6667, 0.459], ["C", 0.8333, 0.0, 0.459], ["C", 0.6667, 0.1667, 0.459], ["C", 0.8333, 0.5, 0.459], ["C", 0.0, 0.8333, 0.459], ["C", 0.0, 0.3333, 0.459], ["Si", 0.1667, 0.6667, 0.4192], ["Si", 0.3333, 0.0, 0.4192], ["Si", 0.1667, 0.1667, 0.4192], ["Si", 0.3333, 0.5, 0.4192], ["Si", 0.5, 0.8333, 0.4192], ["Si", 0.5, 0.3333, 0.4192], ["Si", 0.6667, 0.6667, 0.4192], ["Si", 0.8333, 0.0, 0.4192], ["Si", 0.6667, 0.1667, 0.4192], ["Si", 0.8333, 0.5, 0.4192], ["Si", 0.0, 0.8333, 0.4192], ["Si", 0.0, 0.3333, 0.4192], ["C", 1.0, 0.5, 0.406], ["C", 0.1667, 0.8333, 0.406], ["C", 0.0, 0.0, 0.406], ["C", 0.1667, 0.3333, 0.406], ["C", 0.3333, 0.6667, 0.406], ["C", 0.3333, 0.1667, 0.406], ["C", 0.5, 0.5, 0.406], ["C", 0.6667, 0.8333, 0.406], ["C", 0.5, 1.0, 0.406], ["C", 0.6667, 0.3333, 0.406], ["C", 0.8333, 0.6667, 0.406], ["C", 0.8333, 0.1667, 0.406], ["Si", 1.0, 0.5, 0.366], ["Si", 0.1667, 0.8333, 0.366], ["Si", 0.0, 0.0, 0.366], ["Si", 0.1667, 0.3333, 0.366], ["Si", 0.3333, 0.6667, 0.366], ["Si", 0.3333, 0.1667, 0.366], ["Si", 0.5, 0.5, 0.366], ["Si", 0.6667, 0.8333, 0.366], ["Si", 0.5, 1.0, 0.366], ["Si", 0.6667, 0.3333, 0.366], ["Si", 0.8333, 0.6667, 0.366], ["Si", 0.8333, 0.1667, 0.366], ["C", 0.1667, 0.6667, 0.3527], ["C", 0.3333, 0.0, 0.3527], ["C", 0.1667, 0.1667, 0.3527], ["C", 0.3333, 0.5, 0.3527], ["C", 0.5, 0.8333, 0.3527], ["C", 0.5, 0.3333, 0.3527], ["C", 0.6667, 0.6667, 0.3527], ["C", 0.8333, 0.0, 0.3527], ["C", 0.6667, 0.1667, 0.3527], ["C", 0.8333, 0.5, 0.3527], ["C", 0.0, 0.8333, 0.3527], ["C", 0.0, 0.3333, 0.3527], ["H", 0.1667, 0.6667, 0.3301], ["H", 0.3333, 0.0, 0.3301], ["H", 0.1667, 0.1667, 0.3301], ["H", 0.3333, 0.5, 0.3301], ["H", 0.5, 0.8333, 0.3301], ["H", 0.5, 0.3333, 0.3301], ["H", 0.6667, 0.6667, 0.3301], ["H", 0.8333, 0.0, 0.3301], ["H", 0.6667, 0.1667, 0.3301], ["H", 0.8333, 0.5, 0.3301], ["H", 0.0, 0.8333, 0.3301], ["H", 0.0, 0.3333, 0.3301], ["Si", 0.9979, 0.4944, 0.0007], ["Si", 0.166, 0.8321, 0.9996], ["Si", 0.0042, 0.0063, 0.9991], ["Si", 0.1662, 0.3303, 0.0016], ["Si", 0.3298, 0.6642, 0.999], ["Si", 0.3357, 0.1666, 0.0011], ["Si", 0.503, 0.5052, 0.0006], ["Si", 0.6655, 0.8292, 0.9998], ["Si", 0.4996, 0.0018, 0.0002], ["Si", 0.6629, 0.3312, 0.0006], ["Si", 0.8333, 0.6651, 0.9995], ["Si", 0.8354, 0.1742, 0.9993], ["C", 0.1643, 0.6646, 0.0127], ["C", 0.3316, 0.9975, 0.0138], ["C", 0.1698, 0.1662, 0.0141], ["C", 0.3329, 0.5003, 0.0129], ["C", 0.4986, 0.8328, 0.0117], ["C", 0.4998, 0.3366, 0.0137], ["C", 0.6701, 0.6679, 0.0142], ["C", 0.8328, 0.002, 0.0109], ["C", 0.6672, 0.1668, 0.0138], ["C", 0.832, 0.4981, 0.0127], ["C", 0.9997, 0.8352, 0.0118], ["C", 0.0015, 0.3327, 0.0145], ["Si", 0.1663, 0.6661, 0.0528], ["Si", 0.3326, 0.9992, 0.0533], ["Si", 0.1676, 0.1662, 0.0535], ["Si", 0.3331, 0.5, 0.053], ["Si", 0.4995, 0.8334, 0.0526], ["Si", 0.4999, 0.3342, 0.0533], ["Si", 0.6677, 0.6668, 0.0534], ["Si", 0.8331, 0.0004, 0.0523], ["Si", 0.667, 0.1666, 0.0532], ["Si", 0.8325, 0.4992, 0.053], ["Si", 0.9998, 0.834, 0.0525], ["Si", 0.0, 0.3331, 0.0536], ["C", 0.1667, 0.5, 0.0663], ["C", 0.3333, 0.8333, 0.0663], ["C", 0.1667, 1.0, 0.0663], ["C", 0.3333, 0.3333, 0.0663], ["C", 0.5, 0.6667, 0.0663], ["C", 0.5, 0.1667, 0.0663], ["C", 0.6667, 0.5, 0.0663], ["C", 0.8333, 0.8333, 0.0663], ["C", 0.6667, 1.0, 0.0663], ["C", 0.8333, 0.3333, 0.0663], ["C", 0.0, 0.6667, 0.0663], ["C", 0.0, 0.1667, 0.0663], ["Si", 0.1667, 0.5, 0.1063], ["Si", 0.3333, 0.8333, 0.1063], ["Si", 0.1667, 1.0, 0.1063], ["Si", 0.3333, 0.3333, 0.1063], ["Si", 0.5, 0.6667, 0.1063], ["Si", 0.5, 0.1667, 0.1063], ["Si", 0.6667, 0.5, 0.1063], ["Si", 0.8333, 0.8333, 0.1063], ["Si", 0.6667, 1.0, 0.1063], ["Si", 0.8333, 0.3333, 0.1063], ["Si", 0.0, 0.6667, 0.1063], ["Si", 0.0, 0.1667, 0.1063], ["C", 0.1667, 0.6667, 0.1197], ["C", 0.3333, 0.0, 0.1197], ["C", 0.1667, 0.1667, 0.1197], ["C", 0.3333, 0.5, 0.1197], ["C", 0.5, 0.8333, 0.1197], ["C", 0.5, 0.3333, 0.1197], ["C", 0.6667, 0.6667, 0.1197], ["C", 0.8333, 0.0, 0.1197], ["C", 0.6667, 0.1667, 0.1197], ["C", 0.8333, 0.5, 0.1197], ["C", 0.0, 0.8333, 0.1197], ["C", 0.0, 0.3333, 0.1197], ["Si", 0.1667, 0.6667, 0.1595], ["Si", 0.3333, 0.0, 0.1595], ["Si", 0.1667, 0.1667, 0.1595], ["Si", 0.3333, 0.5, 0.1595], ["Si", 0.5, 0.8333, 0.1595], ["Si", 0.5, 0.3333, 0.1595], ["Si", 0.6667, 0.6667, 0.1595], ["Si", 0.8333, 0.0, 0.1595], ["Si", 0.6667, 0.1667, 0.1595], ["Si", 0.8333, 0.5, 0.1595], ["Si", 0.0, 0.8333, 0.1595], ["Si", 0.0, 0.3333, 0.1595], ["C", 1.0, 0.5, 0.1727], ["C", 0.1667, 0.8333, 0.1727], ["C", 0.0, 0.0, 0.1727], ["C", 0.1667, 0.3333, 0.1727], ["C", 0.3333, 0.6667, 0.1727], ["C", 0.3333, 0.1667, 0.1727], ["C", 0.5, 0.5, 0.1727], ["C", 0.6667, 0.8333, 0.1727], ["C", 0.5, 1.0, 0.1727], ["C", 0.6667, 0.3333, 0.1727], ["C", 0.8333, 0.6667, 0.1727], ["C", 0.8333, 0.1667, 0.1727], ["Si", 1.0, 0.5, 0.2127], ["Si", 0.1667, 0.8333, 0.2127], ["Si", 0.0, 0.0, 0.2127], ["Si", 0.1667, 0.3333, 0.2127], ["Si", 0.3333, 0.6667, 0.2127], ["Si", 0.3333, 0.1667, 0.2127], ["Si", 0.5, 0.5, 0.2127], ["Si", 0.6667, 0.8333, 0.2127], ["Si", 0.5, 1.0, 0.2127], ["Si", 0.6667, 0.3333, 0.2127], ["Si", 0.8333, 0.6667, 0.2127], ["Si", 0.8333, 0.1667, 0.2127], ["C", 0.1667, 0.6667, 0.226], ["C", 0.3333, 0.0, 0.226], ["C", 0.1667, 0.1667, 0.226], ["C", 0.3333, 0.5, 0.226], ["C", 0.5, 0.8333, 0.226], ["C", 0.5, 0.3333, 0.226], ["C", 0.6667, 0.6667, 0.226], ["C", 0.8333, 0.0, 0.226], ["C", 0.6667, 0.1667, 0.226], ["C", 0.8333, 0.5, 0.226], ["C", 0.0, 0.8333, 0.226], ["C", 0.0, 0.3333, 0.226], ["H", 0.1667, 0.6667, 0.2486], ["H", 0.3333, 0.0, 0.2486], ["H", 0.1667, 0.1667, 0.2486], ["H", 0.3333, 0.5, 0.2486], ["H", 0.5, 0.8333, 0.2486], ["H", 0.5, 0.3333, 0.2486], ["H", 0.6667, 0.6667, 0.2486], ["H", 0.8333, 0.0, 0.2486], ["H", 0.6667, 0.1667, 0.2486], ["H", 0.8333, 0.5, 0.2486], ["H", 0.0, 0.8333, 0.2486], ["H", 0.0, 0.3333, 0.2486], ["B", 0.6672, 0.3904, 0.9092], ["O", 0.8611, 0.7474, 0.7458], ["B", 0.9196, 0.3427, 0.9506], ["O", 0.3264, 0.6575, 0.9647], ["B", 0.1461, 0.0649, 0.7247], ["O", 0.6072, 0.662, 0.9243], ["O", 0.3458, 0.0226, 0.7912], ["O", 0.7999, 0.7676, 0.6518], ["O", 0.0133, 0.7785, 0.7849], ["O", 0.1248, 0.1857, 0.6531], ["O", 0.1894, 0.0008, 0.7048], ["B", 0.6166, 0.3718, 0.8455], ["O", 0.52, 0.7749, 0.739], ["B", 0.2455, 0.066, 0.6794], ["O", 0.1579, 0.2469, 0.8371], ["O", 0.0354, 0.515, 0.6128], ["O", 0.1087, 0.0757, 0.8005], ["Nb", 0.3422, 0.4127, 0.8288], ["B", 0.1565, 0.1393, 0.9009], ["O", 0.9955, 0.7112, 0.9279], ["O", 0.6582, 0.9704, 0.8492], ["B", 0.8478, 0.4301, 0.758], ["O", 0.3457, 0.4183, 0.6532], ["O", 0.9324, 0.3579, 0.9227], ["B", 0.1246, 0.7496, 0.9405], ["O", 0.2839, 0.6849, 0.6993], ["B", 0.8499, 0.3178, 0.8974], ["O", 0.5303, 0.3684, 0.9033], ["O", 0.6454, 0.1042, 0.7265], ["O", 0.4924, 0.5148, 0.6127], ["O", 0.6882, 0.8321, 0.614], ["O", 0.3073, 0.1296, 0.613], ["O", 0.5204, 0.1755, 0.7573], ["O", 0.5749, 0.0444, 0.7915], ["O", 0.7385, 0.8476, 0.891], ["O", 0.5317, 0.1906, 0.6499], ["O", 0.5925, 0.2318, 0.8399], ["O", 0.1542, 0.0413, 0.753], ["O", 0.8422, 0.1731, 0.887], ["B", 0.2645, 0.2785, 0.6625], ["O", 0.752, 0.955, 0.7217], ["O", 0.3562, 0.388, 0.7937], ["O", 0.6711, 0.3447, 0.6133], ["O", 0.0858, 0.1468, 0.7163], ["B", 0.2808, 0.642, 0.9371], ["O", 0.3238, 0.71, 0.7853], ["O", 0.9073, 0.6199, 0.656], ["O", 0.4869, 0.6818, 0.8853], ["O", 0.229, 0.9827, 0.656], ["B", 0.379, 0.5536, 0.897], ["O", 0.1656, 0.5936, 0.6557], ["O", 0.3223, 0.5838, 0.8288], ["O", 0.8208, 0.6172, 0.7019], ["B", 0.1652, 0.5871, 0.6275], ["O", 0.574, 0.4282, 0.6498], ["O", 0.1492, 0.198, 0.9257], ["O", 0.6265, 0.2962, 0.9663], ["O", 0.0217, 0.0404, 0.612], ["B", 0.3971, 0.3254, 0.8935], ["O", 0.3537, 0.4249, 0.8845], ["O", 0.6725, 0.7094, 0.7153], ["Nb", 0.8556, 0.024, 0.8727], ["O", 0.9306, 0.4837, 0.8247], ["B", 0.9241, 0.6211, 0.6847], ["B", 0.6395, 0.2127, 0.7405], ["B", 0.0975, 0.0954, 0.7726], ["B", 0.2407, 0.9954, 0.6273], ["O", 0.8256, 0.996, 0.65], ["O", 0.2128, 0.7105, 0.9267], ["O", 0.9297, 0.0312, 0.835], ["B", 0.5941, 0.6649, 0.9526], ["Nb", 0.3119, 0.6731, 0.7389], ["O", 0.4984, 0.037, 0.9659], ["B", 0.5934, 0.3232, 0.6377], ["Nb", 0.2093, 0.8243, 0.7872], ["O", 0.6623, 0.0738, 0.6518], ["O", 0.1542, 0.3064, 0.9674], ["O", 0.2248, 0.7469, 0.8237], ["Nb", 0.6578, 0.1065, 0.8276], ["O", 0.2971, 0.6511, 0.6133], ["O", 0.8251, 0.6522, 0.9652], ["O", 0.8298, 0.1584, 0.6137], ["B", 0.4972, 0.1659, 0.9633], ["B", 0.6458, 0.8135, 0.7257], ["O", 0.7505, 0.4748, 0.8542], ["O", 0.023, 0.1627, 0.7639], ["B", 0.7652, 0.0885, 0.7245], ["B", 0.0084, 0.1775, 0.7354], ["B", 0.7747, 0.0777, 0.6379], ["O", 0.1806, 0.8664, 0.6125], ["O", 0.032, 0.0481, 0.8871], ["B", 0.4799, 0.0821, 0.7791], ["O", 0.9251, 0.4179, 0.8738], ["O", 0.1496, 0.3038, 0.6106], ["B", 0.8732, 0.4594, 0.8526], ["O", 0.6519, 0.7986, 0.9656], ["O", 0.7601, 0.5146, 0.9231], ["B", 0.7727, 0.8634, 0.6381], ["O", 0.1663, 0.8256, 0.9653], ["O", 0.9354, 0.5746, 0.7566], ["O", 0.8505, 0.2103, 0.965], ["O", 0.0303, 0.0429, 0.9649], ["B", 0.1643, 0.6344, 0.6826], ["O", 0.8624, 0.3541, 0.78], ["O", 0.7433, 0.3556, 0.7385], ["O", 0.3029, 0.552, 0.9198], ["B", 0.6121, 0.7348, 0.9003], ["B", 0.4715, 0.457, 0.639], ["B", 0.8601, 0.6237, 0.9387], ["O", 0.292, 0.1823, 0.8903], ["B", 0.9343, 0.6998, 0.7618], ["B", 0.2932, 0.6741, 0.8137], ["O", 0.9017, 0.2051, 0.7267], ["B", 0.7868, 0.6909, 0.7206], ["O", 0.2256, 0.796, 0.7491], ["O", 0.3208, 0.2153, 0.679], ["O", 0.5079, 0.4002, 0.8421], ["B", 0.5626, 0.0927, 0.6379], ["B", 0.8902, 0.3674, 0.808], ["O", 0.3674, 0.1663, 0.9665], ["B", 0.8456, 0.6804, 0.6402], ["O", 0.9858, 0.4727, 0.9663], ["O", 0.8526, 0.2353, 0.8211], ["O", 0.841, 0.6628, 0.6119], ["O", 0.5195, 0.5337, 0.9663], ["B", 0.0638, 0.1186, 0.8239], ["O", 0.7032, 0.2906, 0.9009], ["O", 0.4991, 0.0171, 0.6137], ["O", 0.2121, 0.489, 0.7439], ["B", 0.0957, 0.1759, 0.625], ["O", 0.0428, 0.6227, 0.6955], ["B", 0.1086, 0.1789, 0.9528]]}, "definitions": "The barrier for holes is the channel's valence edge less the insulator's, and that for electrons is the insulator's conduction edge less the channel's. By our own rule, the glass's valence edge passes over one filled level for every 20 anions, which in oxides usually puts it 0.2 to 0.7 eV under the highest, and with nitrogen can put it further. Its conduction edge passes over up to as many empty levels that are spread over fewer than ten atoms.", "run_times": ["r²SCAN and HSE06 on the channel's crystal (8 atoms): 8 s on 16 vCPUs (Intel Xeon).", "melt, quench and vibrations of the glass with PET-MAD, 6 runs (130 atoms): 2,353 to 3,696 s each on 4 vCPUs (AMD EPYC).", "r²SCAN relaxation of the glass in the DFT code, 6 runs (130 atoms): 389 to 1,082 s each on 16 vCPUs (AMD EPYC, Intel Xeon).", "levels of the glass in the DFT code, once with HSE06 and twice with dielectric-dependent PBE0, 6 runs (130 atoms): 243 to 851 s each on 16 vCPUs (AMD EPYC, Intel Xeon).", "melt and quench of the insulator on the channel with PET-MAD, 10 runs (300 atoms): 945 to 2,465 s each on 16 vCPUs (AMD EPYC).", "r²SCAN relaxation of the stack in the DFT code, 10 runs (396 atoms): 237 to 550 s each on 16 vCPUs (AMD EPYC, Intel Xeon)."]}